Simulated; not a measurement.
{"formula": "Ba4Bi2O", "space_group": "I4mm", "property": "electronic permittivity and Born charges", "method": {"name": "HSE06 perturbation theory, with the ions held, on the structure from r²SCAN+rVV10", "program": "dft", "known_error": "In our tests of HSE06 on 19 crystals without moments, the electronic permittivity was typically 2% from the measured one, and at worst 35% too low."}, "notes": ["The structure's stability wasn't tested in HSE06.", "The remaining notes are on the crystal's structure and ground state.", "The ground state's two gaps alone don't show whether spin–orbit coupling has inverted the bands.", "Without spin–orbit coupling, the gap in r²SCAN+rVV10 of a compound of Pb, Bi or Po can be far wider than the real one, as it is in PbTe and Bi₂Te₃.", "With spin–orbit coupling a gap in r²SCAN+rVV10 is usually too narrow, unless the bands are inverted, so it needn't be nearer the real one than the gap without."], "caution": "Some of these results are doubtful; see the notes after them.", "structure": {"cell": {"a": 5.26, "c": 18.766}, "sites": [["Ba", "2a", 0, 0, 0], ["Ba", "2a", 0, 0, 0.3436], ["Ba", "4b", 0, 0.5, 0.1632], ["Bi", "2a", 0, 0, 0.5276], ["Bi", "2a", 0, 0, 0.8024], ["O", "2a", 0, 0, 0.144]], "relaxed_in": "r²SCAN+rVV10", "starting_structure": "a calculated one from the Materials Project"}, "values": {"electronic_permittivity": null, "refractive_index": null, "principal_refractive_indices": null, "birefringence": null, "reflectance_below_the_gap": null, "electronic_polarisability_Å3_per_formula_unit": null, "electronic_permittivity_tensor": null, "born_charges_e": null}, "ground_state": {"method": "r²SCAN+rVV10", "program": "dft", "energy_above_hull_meV_per_atom": 0, "magnetic_order": "none"}, "notes_on_the_results": {"notes": ["The numbers that follow are only as calculated, and are too unsure to count as results. The response to a field didn't converge with the k-points of our usual mesh, and a run on a finer one gave no result.", "Electronic permittivity ε∞, with the ions held: 7.99 in the plane of a and b and 7.71 along c, with a mean of 7.89. Well below the gap and above the vibrations, the mean gives a refractive index of 2.810, and the birefringence is 0.049, with the lower index for a field along c.", "Born charges in e, as means over directions: Ba1 +2.61, Ba2 +2.43, Ba3 +2.54, Bi1 −3.42, Bi2 −3.44, O −3.26 (principal values −3.47, −3.47 and −2.83).", "Where the gap without exact exchange is narrow or closed, as it is here, HSE06's electronic permittivity can be far off.", "Spin–orbit coupling more than halves the gap in r²SCAN+rVV10, so these values, which leave it out, may be far off."]}, "run_times": {"this_property": ["HSE06 single point (7 atoms, 32 k-points): 30 s on 16 vCPUs (AMD EPYC).", "HSE06 DFPT permittivity and Born charges with their ground state (7 atoms, 32 k-points): 5.3 min on 32 vCPUs (AMD EPYC).", "HSE06 DFPT permittivity and Born charges with their ground state, unfinished (7 atoms, 147 k-points): 10 h on 32 vCPUs (AMD EPYC).", "Together these used 323 vCPU-hours."]}}